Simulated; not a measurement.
{"conductor": "Nb (bcc)", "grain_boundary": "asymmetric 33.6° boundary (-2 -13 5)/(-3 -3 2) (Σ33)", "series": ["Asymmetric high-angle grain boundaries in Nb (bcc)", "The asymmetric 33.6° boundary (-2 -13 5)/(-3 -3 2) (Σ33) in cubic conductors"], "method_of_the_energies": "Plane-wave PAW DFT in our DFT code, at 0 K, without vibrations or spin–orbit coupling. The periodic cell has 272 atoms, and two boundaries about 16 Å apart, which an inversion makes alike. r²SCAN relaxed its atoms (to 0.015 eV/Å, on a coarser mesh, and without the program's test for saddles) and its third vector. The energies are single points on a mesh of 14 k-points in the whole zone, in a single layer along the normal, with a Gaussian smearing of 0.15 eV extrapolated to none, and with the search for lower electronic states on. Those in PBEsol and RPBE are on r²SCAN's structures, scaled evenly to each method's own bulk volume. The plane waves fade out smoothly around 450 eV in r²SCAN, 450 eV in PBEsol and 450 eV in RPBE. The boundary's energy is the excess over the perfect crystal, on the same k-points in the plane, so that much of their error cancels.", "method_of_the_resistance": "Landauer transmission at zero bias between two semi-infinite perfect crystals, from plane-wave PAW DFT in our DFT code, in r²SCAN, PBEsol and LAK (the meta-GGA of Lebeda, Aschebrock and Kümmel), all on one structure. The junction's potential comes from a slab of 390 atoms, with about 15 Å or more of each crystal, k-points that span 38 Å or more, a Gaussian smearing of 0.1 eV and no search for lower electronic states. Each crystal's potential comes from a bulk run of its own. The plane waves fade out smoothly around 330 eV in r²SCAN, 300 eV in PBEsol and 570 eV in LAK. The conductance per area, G, is averaged over the electrons' energies at 300 K, with the atoms at rest, and is summed over 42 inequivalent k-points in r²SCAN, on a fixed mesh of 10×8. With G₁ and G₂ the perfect crystals' ballistic conductances, the specific resistance is 1/G − (1/G₁ + 1/G₂)/2, a formula that takes the arriving electrons' directions to be randomised. 1 fΩ m² is 10⁻¹⁵ Ω m². The junction is one boundary of the periodic cell, cut midway to the next on each side, and not relaxed again. The program's second, refined self-consistent run was left out.", "structure_found_by": "Learned potentials only proposed the structures. 2 independent searches, and one more from their best, made 1,770 trials on the learned NEP89 and PET-MAD-XS, many with annealing, that varied the grains' slide and the boundary's number of atoms. The learned PET-MAD ranked the best. r²SCAN relaxed 5 candidates, and this is the lowest that ended soundly, as the relaxation's mesh ranked them. No larger repeat was tried, and the search kept the boundary to a layer about 10 Å thick.", "tests": "These tests began from our usual meshes, which have a single layer of k-points along the normal. We tested one randomly drawn high-angle boundary in each of nine conductors, in r²SCAN. Grains about 1.7 times as thick changed the energy by at most 3%. Outside MoSi2, they changed the resistance by 4% in Cu and by under 2% in the rest. In six, 18 Å of each crystal in place of 11, and a finer sum over k-points, each changed the resistance by under 1%. MoSi2's changed by 7% with a longer slab and by 2% with a finer sum. Searches twice as long, from other seeds, changed the energy by at most 1.9% for eight boundaries in elemental metals and eight in compounds, but two of their resistances by 5 and 9%. For one boundary each in CoAl, RhAl, IrAl, NiSi and NiSi2, 22 Å of each crystal in place of 15 changed the resistance by at most 0.4%, though a crystal's potential had strayed by up to 0.5 eV. On 15 ordered grain boundaries in 11 conductors, 25 Å of each crystal in the slab changed the resistance by at most 0.5%. As a second code, SIESTA with TBtrans repeated 21 of our smaller general boundaries and faults in PBEsol, on the same structures and by the same formula. Of those, 9 had guests, and all were drawn at random. Our DFT code's whole resistance differed from SIESTA's by a median 0.9%, and by at most 19%.", "lab_check": "This method missed its lab check. As a share of what measured polycrystals show for each boundary crossed, which is itself uncertain by up to twofold, the median resistance of three to five clean general boundaries was about 110% in Al, 30% in Cu and 30% in Ni. Against less certain measurements it was about 110% in Ag, 50% in Au and 90% in Mo. In Zn the search gave too few boundaries to compare. Earlier studies by this method missed too, as real boundaries in bulk metals resisted more than the calculated ones. These energies haven't been compared with measurements.", "geometry": {"chosen": "At random, from the boundaries with unlike planes on the two sides that fit a small periodic cell, are turned by over 15° and lie over 10° from a symmetric one, leaving out those near Σ3 to Σ11. It stands for a general boundary, but isn't a draw from a real film's.", "lower grain": {"plane": "(-2 -13 5)", "along_x": "[-1 -1 -3]"}, "upper grain": {"plane": "(-3 -3 2)", "along_x": "[-1 -1 -3]"}, "disorientation_deg": 33.6, "that_smallest_equivalent_rotation's_axis_from_the_boundary's_normal_deg": 90, "sigma": 33, "largest_strain_of_either_grain_in_the_plane_percent": 0.0, "r²SCAN_lattice_constants_A": [3.303, 3.303, 3.303]}, "energy_J_m2": {"r²SCAN": 1.21, "PBEsol": 1.28, "RPBE": 1.16}, "resistance": {"r²SCAN": {"specific_resistance_fOhm_m2": 0.569, "conductance_per_fOhm_m2": 0.9106, "perfect_crystal's_ballistic_conductance_per_fOhm_m2": {"lower grain": 1.9, "upper grain": 1.87}, "percent_of_channels_reflected": {"lower grain": 52.2, "upper grain": 51.4}, "percent_that_must_reflect_for_want_of_a_channel_at_the_same_wavevector_of_this_cell": {"lower grain": 4.0, "upper grain": 2.0}, "change_in_the_resistance_on_every_other_k_point_percent": 0.5}, "PBEsol": {"specific_resistance_fOhm_m2": 0.549, "conductance_per_fOhm_m2": 0.9316, "perfect_crystal's_ballistic_conductance_per_fOhm_m2": {"lower grain": 1.93, "upper grain": 1.89}, "percent_of_channels_reflected": {"lower grain": 51.6, "upper grain": 50.7}, "percent_that_must_reflect_for_want_of_a_channel_at_the_same_wavevector_of_this_cell": {"lower grain": 4.0, "upper grain": 2.0}, "change_in_the_resistance_on_every_other_k_point_percent": 0.6}, "LAK": {"specific_resistance_fOhm_m2": 0.589, "conductance_per_fOhm_m2": 0.888, "perfect_crystal's_ballistic_conductance_per_fOhm_m2": {"lower grain": 1.88, "upper grain": 1.85}, "percent_of_channels_reflected": {"lower grain": 52.7, "upper grain": 51.9}, "percent_that_must_reflect_for_want_of_a_channel_at_the_same_wavevector_of_this_cell": {"lower grain": 4.0, "upper grain": 2.0}, "change_in_the_resistance_on_every_other_k_point_percent": 0.2}}, "its_range_across_methods_as_percent_of_their_mean": 7.1, "resistivity_that_one_such_boundary_across_a_line_every_10_nm_would_add_uOhm_cm": {"r²SCAN": 5.69, "PBEsol": 5.49, "LAK": 5.89}, "resistance_over_that_of_a_wall_that_scatters_every_electron_at_random": {"r²SCAN": 1.1, "PBEsol": 1.0, "LAK": 1.1}, "copper_by_the_same_methods": {"of": "the same boundary", "specific_resistance_fOhm_m2": {"r²SCAN": 0.208, "PBEsol": 0.207, "LAK": 0.214}, "this_one's_over_that": {"r²SCAN": 2.7, "PBEsol": 2.7, "LAK": 2.8}}, "another_form_of_this_boundary": {"about": "In r²SCAN, the next form, as the relaxation's mesh ranked them.", "energy_J_m2": 1.23, "specific_resistance_fOhm_m2": 0.674}, "the_boundary": {"about": "In r²SCAN, against the perfect crystal with as many atoms. An atom is disturbed if its dozen or so nearest neighbours lie, as a root mean square, over 0.29 Å from their places on either side.", "repeat's_area_A2": 153.6, "excess_volume_A3_per_A2": 0.12, "disturbed_atoms_per_nm2": 28.7, "thickness_of_their_layer_A": 5.5, "change_in_pairs_within_3.99_A_per_nm2": {"Nb–Nb": -3.9}, "shortest_distances_A": {"Nb–Nb": {"here": 2.52, "in_the_bulk": 2.86}}, "roomiest_hole's_distance_to_its_atoms_A": {"here": 2.21, "in_the_bulk": 1.85}}, "structure": {"repeat_in_the_plane_A": [[10.9562, 0.0, 0.0], [0.0, 14.0152, 0.0]], "lower_crystal": {"fills_the_heights_below_A": 0.0, "vectors_A": [[-5.4781, 0.0, 0.0], [0.0, -14.0152, 0.0], [0.498, 5.4504, 0.2348]], "atoms_A": [["Nb", 10.707, 11.29, -0.117]]}, "atoms_between_A": [["Nb", 0.241, 2.718, 0.092], ["Nb", 5.72, 2.718, 0.091], ["Nb", 0.762, 8.168, 0.353], ["Nb", 6.24, 8.168, 0.352], ["Nb", 6.727, 13.626, 0.598], ["Nb", 1.25, 13.626, 0.598], ["Nb", 7.2, 5.052, 0.797], ["Nb", 1.722, 5.052, 0.798], ["Nb", 7.728, 10.515, 1.073], ["Nb", 2.251, 10.515, 1.073], ["Nb", 8.202, 1.944, 1.251], ["Nb", 2.724, 1.944, 1.251], ["Nb", 3.239, 7.382, 1.522], ["Nb", 8.717, 7.382, 1.521], ["Nb", 9.231, 12.852, 1.798], ["Nb", 3.753, 12.851, 1.799], ["Nb", 4.208, 4.269, 1.984], ["Nb", 9.686, 4.27, 1.984], ["Nb", 10.233, 9.734, 2.245], ["Nb", 4.755, 9.734, 2.245], ["Nb", 10.692, 1.162, 2.419], ["Nb", 5.214, 1.161, 2.418], ["Nb", 5.724, 6.606, 2.681], ["Nb", 0.246, 6.606, 2.682], ["Nb", 0.775, 12.084, 2.993], ["Nb", 6.253, 12.084, 2.994], ["Nb", 6.699, 3.491, 3.151], ["Nb", 1.221, 3.491, 3.152], ["Nb", 1.786, 8.969, 3.403], ["Nb", 7.263, 8.969, 3.403], ["Nb", 2.25, 0.376, 3.615], ["Nb", 7.728, 0.376, 3.615], ["Nb", 8.196, 5.843, 3.868], ["Nb", 2.718, 5.843, 3.869], ["Nb", 8.753, 11.334, 4.148], ["Nb", 3.275, 11.334, 4.149], ["Nb", 9.182, 2.724, 4.306], ["Nb", 3.704, 2.723, 4.305], ["Nb", 4.272, 8.181, 4.561], ["Nb", 9.75, 8.181, 4.561], ["Nb", 10.276, 13.601, 4.831], ["Nb", 4.799, 13.601, 4.832], ["Nb", 5.171, 5.044, 5.04], ["Nb", 10.649, 5.044, 5.041], ["Nb", 0.244, 10.586, 5.269], ["Nb", 5.722, 10.586, 5.27], ["Nb", 6.16, 1.948, 5.446], ["Nb", 0.682, 1.949, 5.446], ["Nb", 6.716, 7.437, 5.641], ["Nb", 1.238, 7.437, 5.643], ["Nb", 7.288, 12.804, 6.138], ["Nb", 1.81, 12.805, 6.139], ["Nb", 7.654, 4.25, 6.204], ["Nb", 2.176, 4.251, 6.205], ["Nb", 8.264, 9.888, 6.372], ["Nb", 2.786, 9.887, 6.374], ["Nb", 8.62, 1.195, 6.502], ["Nb", 3.141, 1.195, 6.502], ["Nb", 9.056, 6.859, 6.905], ["Nb", 3.58, 6.858, 6.905], ["Nb", 0.106, 9.175, 7.542], ["Nb", 5.585, 9.173, 7.542], ["Nb", 10.026, 3.384, 7.554], ["Nb", 4.548, 3.381, 7.555], ["Nb", 9.825, 12.061, 7.604], ["Nb", 4.348, 12.061, 7.607], ["Nb", 5.723, 0.576, 7.671], ["Nb", 0.244, 0.576, 7.671], ["Nb", 5.982, 5.891, 7.774], ["Nb", 0.503, 5.892, 7.776], ["Nb", 8.479, 9.567, 8.864], ["Nb", 8.44, 0.287, 8.864], ["Nb", 2.96, 0.288, 8.864], ["Nb", 2.999, 9.57, 8.865], ["Nb", 3.062, 5.183, 8.975], ["Nb", 8.539, 5.184, 8.976], ["Nb", 7.03, 2.817, 9.009], ["Nb", 1.551, 2.817, 9.011], ["Nb", 1.423, 11.912, 9.116], ["Nb", 6.904, 11.912, 9.117], ["Nb", 1.447, 7.419, 9.602], ["Nb", 6.922, 7.418, 9.603], ["Nb", 5.534, 0.209, 10.174], ["Nb", 0.057, 0.209, 10.174], ["Nb", 5.521, 9.788, 10.175], ["Nb", 0.043, 9.786, 10.175], ["Nb", 5.585, 4.934, 10.283], ["Nb", 0.107, 4.935, 10.284], ["Nb", 9.519, 2.628, 10.585], ["Nb", 4.04, 2.629, 10.586], ["Nb", 9.386, 11.984, 10.735], ["Nb", 3.907, 11.985, 10.736], ["Nb", 4.095, 7.371, 10.804], ["Nb", 9.572, 7.371, 10.805], ["Nb", 8.005, 0.28, 11.475], ["Nb", 2.527, 0.282, 11.476], ["Nb", 2.525, 9.691, 11.557], ["Nb", 8.003, 9.69, 11.557], ["Nb", 2.571, 4.967, 11.58], ["Nb", 8.049, 4.966, 11.58], ["Nb", 6.539, 2.601, 12.102], ["Nb", 1.06, 2.602, 12.103], ["Nb", 1.012, 11.994, 12.205], ["Nb", 6.49, 11.993, 12.207], ["Nb", 1.05, 7.326, 12.326], ["Nb", 6.528, 7.326, 12.326], ["Nb", 5.022, 0.297, 12.875], ["Nb", 10.5, 0.296, 12.875], ["Nb", 10.501, 4.923, 12.945], ["Nb", 5.024, 4.924, 12.946], ["Nb", 10.486, 9.693, 12.971], ["Nb", 5.007, 9.694, 12.972], ["Nb", 9.036, 2.585, 13.562], ["Nb", 3.559, 2.587, 13.563], ["Nb", 3.54, 12.007, 13.639], ["Nb", 9.018, 12.006, 13.639], ["Nb", 3.546, 7.32, 13.659], ["Nb", 9.024, 7.318, 13.66], ["Nb", 7.53, 0.312, 14.283], ["Nb", 2.052, 0.313, 14.284], ["Nb", 2.053, 4.9, 14.314], ["Nb", 7.531, 4.898, 14.315], ["Nb", 7.522, 9.702, 14.357], ["Nb", 2.044, 9.703, 14.357], ["Nb", 6.049, 2.587, 14.999], ["Nb", 0.571, 2.587, 14.999], ["Nb", 0.565, 7.294, 15.033], ["Nb", 6.043, 7.294, 15.033], ["Nb", 6.044, 12.028, 15.056], ["Nb", 0.566, 12.027, 15.056], ["Nb", 10.043, 4.907, 15.708], ["Nb", 4.565, 4.909, 15.708], ["Nb", 4.568, 0.328, 15.727], ["Nb", 10.045, 0.326, 15.727], ["Nb", 10.035, 9.676, 15.752], ["Nb", 4.556, 9.678, 15.753]], "upper_crystal": {"fills_the_heights_above_A": 16.083, "vectors_A": [[0.0, -4.6717, 0.0], [5.4781, 0.0, 0.0], [-1.494, 2.3359, 0.7043]], "atoms_A": [["Nb", 8.553, 7.308, 16.435]]}}, "notes_on_the_results": {"doubts": ["In r²SCAN another form, within 0.02 J/m² of this one, resists 19% more."]}, "run_times": ["r²SCAN relaxation of the bulk, in our DFT code (1 atoms): 9 s on one H100.", "search for the boundary's low forms, on the learned potentials NEP89, PET-MAD-XS and PET-MAD, 3 runs: 2,149 to 2,174 s each on 32 vCPUs (AMD EPYC).", "r²SCAN relaxation of a form of the boundary, in our DFT code, 5 runs (256 to 272 atoms): 18 to 29 s each on one H100.", "r²SCAN single points of the grains' perfect crystals, in our DFT code, 2 runs (1 atoms): 10 to 15 s each on one H100.", "r²SCAN single point of the bicrystal, in our DFT code, 2 runs (260 to 272 atoms): 131 to 147 s each on one H100.", "PBEsol relaxation of the bulk, in our DFT code (1 atoms): 9 s on one H100.", "PBEsol single point of the bicrystal, in our DFT code (272 atoms): 82 s on one H100.", "PBEsol single points of the grains' perfect crystals, in our DFT code (1 atoms): 12 s on one H100.", "RPBE relaxation of the bulk, in our DFT code (1 atoms): 9 s on one H100.", "RPBE single point of the bicrystal, in our DFT code (272 atoms): 81 s on one H100.", "RPBE single points of the grains' perfect crystals, in our DFT code (1 atoms): 15 s on one H100.", "r²SCAN transmission in our DFT code, 2 runs (384 to 390 atoms): 344 to 385 s each on one H100.", "PBEsol transmission in our DFT code (390 atoms): 344 s on one H100.", "LAK transmission in our DFT code (390 atoms): 987 s on one H100."]}